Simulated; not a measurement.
{"formula": "ScCuZn4", "space_group": "Pmma", "property": "orbital make-up of the electronic states", "method": {"name": "r²SCAN, with Löwdin's projections of the states", "program": "our DFT code", "known_error": "In our tests on 61 crystals, our DFT code and VASP agreed within 0.05 eV on a centre and 1 point on a share nine times in ten, but another choice of orbitals often changes a share by 10 to 60% of itself, and typically moves a centre by 0.1 eV, or by 0.3 for an early metal's d and 0.7 for a metal's p."}, "notes": ["Our DFT code projects the states on free atoms' orbitals, made orthogonal by Löwdin's method, and our own script averages over energy, so counts and shares are approximate.", "A shell's centre is the mean energy of the middle 80% of its filled states, over all its element's atoms, and its marks are the means around their 10% and 90% points. Its count includes its share of the bonds, so a formally empty shell has one too.", "In our tests against measurement (in arXiv:1505.05245 and arXiv:2007.11150), r²SCAN put the d states of Zn and Cd 1.6 to 3.2 eV too high.", "Energies are from the Fermi level, and states are counted down to −12 eV, or −17 for Sc 3d and Zn 3d. A shell may have gaps between its marks, so its centre is a mean and needn't be a level. Weight in a distant band can pull a mark far out, and the centre too.", "Densities of states are of both spins, and are converged to about 5%, except beside narrow peaks and in dips. Those at the Fermi level are averaged over about 0.1 eV, so beside a steep edge they take in its tail.", "The d shell of Sc is wide enough to take in part of the neighbours' states, so its weight in the filled states and at the Fermi level can be too high."], "caution": "Some of these results are doubtful; see the notes after them.", "values": {"filled_shells": {"Sc 3d": {"electrons_per_atom": 2.2, "centre_eV": -1.63, "lower_mark_eV": -5.3, "upper_mark_eV": -0.2}, "Cu 3d": {"electrons_per_atom": 9.8, "centre_eV": -3.59, "lower_mark_eV": -4.6, "upper_mark_eV": -2.9}, "Zn 3d": {"electrons_per_atom": 10.0, "centre_eV": -7.44, "lower_mark_eV": -8.0, "upper_mark_eV": -6.9}}, "states_at_the_fermi_level_per_eV_per_atom": 0.43, "mean_states_per_eV_per_atom_in_ranges_from_the_fermi_level": {"−1.5 to 0 eV": 0.42, "−0.3 to 0 eV": 0.45, "0 to 0.3 eV": 0.37, "0 to 1.5 eV": 0.34}, "shares_at_the_fermi_level_percent": {"Sc 3d": 46, "Cu 3d": 3, "Zn 3d": 1, "the rest": 50}, "states_at_the_fermi_level_per_eV_per_atom_of_its_element": {"Sc 3d": 1.18, "Cu 3d": 0.073, "Zn 3d": 0.009}}, "structure": {"cell": {"a": 6.95, "b": 3.959, "c": 6.656}, "sites": [["Sc", "2e", 0.25, 0, 0.3744], ["Cu", "2e", 0.25, 0, 0.7684], ["Zn", "2a", 0, 0, 0], ["Zn", "2f", 0.25, 0.5, 0.0522], ["Zn", "4j", 0.0544, 0.5, 0.6848]], "relaxed_in": "r²SCAN", "starting_structure": "a calculated one from the Alexandria database"}, "ground_state": {"method": "r²SCAN", "program": "our DFT code", "energy_above_hull_meV_per_atom": 47, "magnetic_order": "none"}, "notes_on_the_results": {"notes": ["Within 1.5 eV of the Fermi level the density of states, per eV and atom and averaged over about 0.1 eV, is highest (0.59) at the upper end of that range. Within 1.5 eV of the Fermi level it is lowest (0.26) at +0.70 eV.", "The rest of the states lies in shells that aren't named, such as most elements' outer s, or in no orbital, as between the atoms. At the Fermi level it is so large that the named shells are a poor description. Most metals' empty p shells aren't projected on, so their neighbours' counts and shares take in part of that weight."]}, "run_times": {"this_property": ["Our DFT code, r²SCAN single point with density of states (12 atoms, 270 k-points, 1,700-point k-mesh for the density of states): 35 s on 16 vCPUs (AMD EPYC)."]}}